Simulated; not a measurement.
{"formula": "InAl7N8", "space_group": "Cm", "property": "a dopant's or impurity's charge states, levels and formation energy", "of": {"defect": "Cr on In's site"}, "series": ["Guests on In's site in InAl7N8 (Cm)", "Cr on In's site in different crystals"], "results": {"r²SCAN": {"method": {"name": "r²SCAN supercell at one k-point, searched from several starting structures in PBEsol, corrected for its size, and set against HSE06's band edges, with the energies of the states that are stable or nearly so from a larger supercell of 128 atoms", "program": "VASP 6.6.1 for the supercells and the alignment of the band edges, and our DFT code for the host's permittivities, gap in HSE06 and competing phases, with our own scripts for the search, the relaxations and the size correction", "known_error": "As it's run here, against 45 measured levels of 3d metals on a site (19 in Si or Ge), this method was 0.21 eV off on average, or 17% of the gap (101% at worst), and mostly too high, where guessing mid-gap is 24% off. Any that it didn't find in the gap (8) count as at its edge. That missed our pass mark, since it often mistook the change from one guest to another. As it's run here, 30 levels of 3d metals were 0.19 eV from measured ones on average, or 22% of their mean depth, and mostly too high. Any that it didn't find in the gap (1) count as at its edge. The tests of the method as it's run here weren't blind: the calculation, and our rules for which values count, were refined after results on those cases had been seen, though nothing was fitted to them. With earlier builds and no larger supercell, a blind test passed our mark on 28 levels of Ti to Cu, nearly all in tetrahedral semiconductors, whose depths were 0.18 eV from measured ones on average (21% of the mean depth), though both in gaps of over 3.5 eV were 0.8 eV too high. Formation energies were checked only for 8 interstitial 3d metals in Si, and were 0.43 eV (16%) from measured ones on average, and mostly too low.", "formation_energies": "They are VASP's, all shifted by under 0.01 eV, which is our DFT code's difference from it on single points at a charge of +1, each with its own elements. That is because VASP's PAW files here are lighter."}, "values": {"host_band_gap_in_HSE06_eV": 4.53, "stable_charges": [3, 2, 1, 0, -1], "transition_levels": [{"charges": "+3/+2", "above_valence_band_eV": 0.16, "below_conduction_band_eV": 4.37}, {"charges": "+2/+1", "above_valence_band_eV": 0.59, "below_conduction_band_eV": 3.94}, {"charges": "+1/0", "above_valence_band_eV": 2.9, "below_conduction_band_eV": 1.63}, {"charges": "0/-1", "above_valence_band_eV": 3.86, "below_conduction_band_eV": 0.67}], "formation_energy_with_fermi_level_at_valence_band_top_eV": {"+3": -2.56, "+2": -2.4, "+1": -1.81, "0": 1.09, "-1": 4.95, "-2": 9.88}, "formation_energy_with_fermi_level_in_mid_gap_eV": 0.45, "growth_for_these_energies": {"chemical_potentials_from_elements_at_0_K_eV": {"Cr": -1.55, "In": 0.0}, "in_equilibrium_with": ["the phases into which the crystal would decompose, in its place", "elemental In", "solid InN from the Materials Project", "solid CrN from the Materials Project"]}, "unpaired_electrons": {"+3": 0, "+2": 1, "+1": 2, "0": 3, "-1": 4}, "capture_of_a_carrier": {"charge_before": 0, "captures": "hole", "zero_phonon_line_eV": 2.9, "relaxation_energy_eV": 0.76, "mean_phonon_energy_meV": 82, "huang_rhys_factor": 9.3, "classical_barrier_to_nonradiative_capture_eV": 1.52, "emission_peak_if_radiative_eV": 2.15, "emission_width_at_300_K_eV": 0.61}, "further_charges_may_be_stable": true}, "bader_charges": {"method": "Bader's partition of r²SCAN's density in our DFT code, on VASP's structures and spins, in units of e. They are usually much smaller than formal charges.", "by_the_cell's_charge": {"+3": {"guest": 1.9, "atom_that_it_replaces": 1.54, "nearest_neighbours": [{"element": "N", "count": 4, "mean_charge": -1.82, "in_the_perfect_crystal": -2.27}]}, "+2": {"guest": 1.83, "atom_that_it_replaces": 1.54, "nearest_neighbours": [{"element": "N", "count": 4, "mean_charge": -1.97, "in_the_perfect_crystal": -2.27}]}, "+1": {"guest": 1.74, "atom_that_it_replaces": 1.54, "nearest_neighbours": [{"element": "N", "count": 4, "mean_charge": -2.12, "in_the_perfect_crystal": -2.27}]}, "0": {"guest": 1.58, "atom_that_it_replaces": 1.54, "nearest_neighbours": [{"element": "N", "count": 4, "mean_charge": -2.27, "in_the_perfect_crystal": -2.27}]}, "−1": {"guest": 1.27, "atom_that_it_replaces": 1.54, "nearest_neighbours": [{"element": "N", "count": 4, "mean_charge": -2.37, "in_the_perfect_crystal": -2.27}]}}}, "second_code": {"method": "Our DFT code repeated the stable states in r²SCAN as single points on VASP's structures and spins, with its own PAW files and its own energies of the elements. It then searched each for a lower electronic state, with the spin free and the atoms held. The structures, the band edges, any change in a larger supercell and any hydrogen-like estimate are taken from the first calculation, so those aren't checked.", "levels_above_valence_band": {"(+3/+2)": {"VASP_eV": 0.16, "dft_eV": 0.18, "difference_as_percent_of_the_gap": 0.6}, "(+2/+1)": {"VASP_eV": 0.59, "dft_eV": 0.61, "difference_as_percent_of_the_gap": 0.5}, "(+1/0)": {"VASP_eV": 2.9, "dft_eV": 2.92, "difference_as_percent_of_the_gap": 0.4}, "(0/−1)": {"VASP_eV": 3.86, "dft_eV": 3.88, "difference_as_percent_of_the_gap": 0.4}}, "formation_energy_from_the_elements_in_mid_gap": {"VASP_eV": -1.1, "dft_eV": -1.1, "difference_as_percent": -0.2}, "search_by_charge": {"+3": "It found no state more than 0.05 eV lower.", "+2": "It found no state more than 0.05 eV lower.", "+1": "It found no state more than 0.05 eV lower.", "0": "It found no state more than 0.05 eV lower.", "−1": "It found no state more than 0.05 eV lower."}}, "g0w0": {"method": "Our DFT code ran G₀W₀ from r²SCAN, without spin–orbit coupling, on the host's own cell, with a k-mesh of 3×3×3, and on the defect's closed shells, with the supercell's 64 sites and one k-point. A closed shell's quasiparticle gives the level with the atoms held, and our own code corrects that for the cell's size, taking its charge as a point. VASP's energy of the relaxation that follows is added where an electron leaves, and subtracted where one arrives. A level that takes several electrons at once is the mean of its steps. These levels weren't converged in the cell's size or checked against measurements, and a d or f level can depend strongly on the functional from which G₀W₀ starts.", "host's_gap_eV": 5.17, "levels": {"(+3/+2)": {"r²SCAN's_level_as_percent_of_HSE06's_gap": 3, "G₀W₀'s_level_above_its_valence_band_eV": 0.26, "as_percent_of_its_gap": 5, "steps": [{"from_charge": 3, "to_charge": 2, "G₀W₀'s_level_with_the_atoms_held_eV": 0.78, "r²SCAN's_relaxation_energy_eV": 0.57, "change_in_a_larger_supercell_eV": 0.05}]}}}}, "HSE06": {"method": {"name": "HSE06 supercell at one k-point, with the atoms relaxed from where r²SCAN left them after a search in PBEsol, and corrected for its size, with r²SCAN's changes of energy in a larger supercell of 128 atoms", "program": "Our DFT code, after the semilocal runs in VASP 6.6.1, with our own scripts for the search, the relaxations and the size correction", "known_error": "As it's run here, against 45 measured levels of 3d metals on a site (19 in Si or Ge), this method was 0.18 eV off on average, or 16% of the gap (101% at worst), where guessing mid-gap is 24% off. Any that it didn't find in the gap (7) count as at its edge. That missed our pass mark, since it often mistook the change from one guest to another. As it's run here, 30 levels of 3d metals were 0.18 eV from measured ones on average, or 21% of their mean depth. Any that it didn't find in the gap (5) count as at its edge. The tests of the method as it's run here weren't blind: the calculation, and our rules for which values count, were refined after results on those cases had been seen, though nothing was fitted to them."}, "values": {"host_band_gap_eV": 4.54, "stable_charges": [2, 1, 0, -1], "transition_levels": [{"charges": "+2/+1", "above_valence_band_eV": 0.09, "below_conduction_band_eV": 4.45}, {"charges": "+1/0", "above_valence_band_eV": 2.52, "below_conduction_band_eV": 2.02}, {"charges": "0/-1", "above_valence_band_eV": 3.55, "below_conduction_band_eV": 0.99}], "capture_of_a_carrier": {"charge_before": 0, "captures": "hole", "zero_phonon_line_eV": 2.52, "relaxation_energy_eV": 0.81, "mean_phonon_energy_meV": 84, "huang_rhys_factor": 9.6, "classical_barrier_to_nonradiative_capture_eV": 0.9, "emission_peak_if_radiative_eV": 1.71, "emission_width_at_300_K_eV": 0.64}}}, "DD-RSH-CAM": {"method": {"name": "DD-RSH-CAM supercell at one k-point, with the atoms relaxed from where r²SCAN left them after a search in PBEsol, and corrected for its size, with r²SCAN's changes of energy in a larger supercell of 128 atoms", "program": "Our DFT code, after the semilocal runs in VASP 6.6.1, with our own scripts for the search, the relaxations and the size correction", "known_error": "As it's run here, against 42 measured levels of 3d metals on a site (19 in Si or Ge), this method was 0.23 eV off on average, or 19% of the gap (89% at worst), where guessing mid-gap is 24% off. Any that it didn't find in the gap (7) count as at its edge. That missed our pass mark, since it often mistook the change from one guest to another. It gave no value for 3 more. As it's run here, 27 levels of 3d metals were 0.44 eV from measured ones on average, or 51% of their mean depth. We count that as a miss. Any that it didn't find in the gap (7) count as at its edge. It gave no value for 3 more, which may be the harder ones. The tests of the method as it's run here weren't blind: the calculation, and our rules for which values count, were refined after results on those cases had been seen, though nothing was fitted to them."}, "values": {"host_band_gap_eV": 5.22, "stable_charges": [1, 0, -1], "transition_levels": [{"charges": "+1/0", "above_valence_band_eV": 2.49, "below_conduction_band_eV": 2.72}, {"charges": "0/-1", "above_valence_band_eV": 3.94, "below_conduction_band_eV": 1.28}], "capture_of_a_carrier": {"charge_before": 1, "captures": "electron", "zero_phonon_line_eV": 2.72, "relaxation_energy_eV": 1.01, "mean_phonon_energy_meV": 95, "huang_rhys_factor": 10.6, "classical_barrier_to_nonradiative_capture_eV": 0.73, "emission_peak_if_radiative_eV": 1.71, "emission_width_at_300_K_eV": 0.75}}}}, "agreement": "The functionals r²SCAN, HSE06 and DD-RSH-CAM agree that this defect can turn positive (a donor level) or negative (an acceptor level), but not on its charges: in r²SCAN it is stable at a charge of +3, +2, +1, 0 and −1; in HSE06 at +2, +1, 0 and −1; in DD-RSH-CAM at +1, 0 and −1. A level counts here however deep it is, and needn't dope the crystal. Further charges may be stable in r²SCAN. Of the levels that can be compared, (+1/0) differs most: r²SCAN, HSE06 and DD-RSH-CAM put it 64%, 56% and 48% of the way up their gaps, and differ by 16% of the gap. These results aren't independent: the hybrids start from r²SCAN's structures and spins, or from each other's, and try no other charge, and r²SCAN takes HSE06's band edges.", "formation_energy_from_the_elements_in_mid_gap": {"about": "The guest comes from its element at 0 K, and any atom that it replaces returns to its own, so no compound limits their chemical potentials. The Fermi level is in the middle of HSE06's gap, and each method has its own lowest charge there. The elements have r²SCAN's structures and magnetic orders in each method, but for weak moments and moves worth under 0.05 eV, and any change that r²SCAN found in a larger supercell is added in each. Unless it's noted otherwise, the r²SCAN and rev-vdW-DF2 values are VASP's, shifted by our DFT code's difference from it on single points in r²SCAN. The HSE06 value comes from the same code and supercells as its levels, with no dispersion forces. The rev-vdW-DF2 value comes from single points in VASP on r²SCAN's structures and spins, at each charge within 0.5 eV of the lowest in r²SCAN. HSE06's and rev-vdW-DF2's formation energies haven't been checked against measurements. HSE06's value rests on elemental Cr, and a hybrid is poorly suited to a magnetic metal.", "r²SCAN": {"program": "VASP, shifted towards our DFT code", "charge": 1, "energy_eV": -1.1}, "HSE06": {"program": "our DFT code", "charge": 1, "energy_eV": -0.93, "by_charge_with_fermi_level_at_valence_band_top_eV": {"+2": -3.29, "+1": -3.2, "0": -0.68, "−1": 2.87}}, "rev-vdW-DF2": {"program": "VASP, shifted towards our DFT code", "charge": 1, "energy_eV": -1.06}, "agreement": {"on_the_sign": "they agree", "spread_eV": 0.17, "spread_as_percent_of_the_mean_size": 17}}, "explaining_quantities": {"about": "These are for the first supercell, and the charges that came out stable, except those whose energy is only an estimate. Each functional relaxes from the last one's structure, and stops once it's predicted to gain under 8 meV more (16 in r²SCAN, after its first step), so distances may be a few hundredths of an Å off its own minimum, or still the last one's. One k-point can split bonds that should be equal, by as much as 6% for a soft centre in a narrow gap, and so a splitting of that size doesn't show a real distortion. A guest's move off its site may be false too. Orbitals are Kohn–Sham ones at the supercell's one k-point, which misses the band edges, and count from that functional's own valence-band top with no correction for the cell's charge, so they aren't transition levels. The nearest atoms needn't all be bonded.", "host_band_edges_on_r²SCAN's_structure_with_the_mean_potentials_aligned": {"r²SCAN": {"valence_band_top_eV": 0.0, "conduction_band_bottom_eV": 3.81}, "HSE06": {"valence_band_top_eV": -0.63, "conduction_band_bottom_eV": 3.9}}, "host_static_permittivity_in_r²SCAN_principal_values": [8.3, 8.3, 9.5], "r²SCAN": {"moments_and_shares": "within VASP's atomic spheres", "nearest_atoms_of_the_replaced_atom_Å": {"N": [2.08, 2.08, 2.09, 2.11]}, "by_charge": {"+3": {"nearest_atoms_Å": {"N": [1.76, 1.77, 1.77, 1.77]}, "guest_off_its_site_Å": 0.03, "largest_move_of_a_host_atom_Å": 0.35, "the_cell's_moment_μB": 0, "highest_filled_orbital": {"eV": -0.27, "percent_on_the_guest": 1}, "lowest_empty_orbital": {"eV": 0.86, "percent_on_the_guest": 74}}, "+2": {"nearest_atoms_Å": {"N": [1.81, 1.81, 1.83, 1.83]}, "guest_off_its_site_Å": 0.03, "largest_move_of_a_host_atom_Å": 0.3, "the_cell's_moment_μB": 1, "moment_on_the_guest_μB": 1.04, "highest_filled_orbital": {"eV": 0.31, "percent_on_the_guest": 65}, "lowest_empty_orbital": {"eV": 0.81, "percent_on_the_guest": 71}}, "+1": {"nearest_atoms_Å": {"N": [1.87, 1.87, 1.88, 1.9]}, "guest_off_its_site_Å": 0.03, "largest_move_of_a_host_atom_Å": 0.24, "the_cell's_moment_μB": 2, "moment_on_the_guest_μB": 1.84, "highest_filled_orbital": {"eV": 0.55, "percent_on_the_guest": 67}, "lowest_empty_orbital": {"eV": 2.75, "percent_on_the_guest": 72}}, "0": {"nearest_atoms_Å": {"N": [1.95, 1.95, 1.98, 1.98]}, "guest_off_its_site_Å": 0.05, "largest_move_of_a_host_atom_Å": 0.18, "the_cell's_moment_μB": 3, "moment_on_the_guest_μB": 2.51, "highest_filled_orbital": {"eV": 2.25, "percent_on_the_guest": 70}, "lowest_empty_orbital": {"eV": 3.21, "percent_on_the_guest": 75}}, "-1": {"nearest_atoms_Å": {"N": [2.02, 2.02, 2.03, 2.11]}, "guest_off_its_site_Å": 0.1, "largest_move_of_a_host_atom_Å": 0.07, "the_cell's_moment_μB": 4, "moment_on_the_guest_μB": 3.06, "highest_filled_orbital": {"eV": 2.93, "percent_on_the_guest": 75}, "lowest_empty_orbital": {"eV": 3.75, "percent_on_the_guest": 81}}}}, "HSE06": {"moments_and_shares": "Hirshfeld's and Voronoi's, in our DFT code", "nearest_atoms_of_the_replaced_atom_Å": {"N": [2.08, 2.08, 2.08, 2.11]}, "by_charge": {"+2": {"nearest_atoms_Å": {"N": [1.78, 1.78, 1.8, 1.81]}, "guest_off_its_site_Å": 0.04, "largest_move_of_a_host_atom_Å": 0.33, "the_cell's_moment_μB": 1, "moment_on_the_guest_μB": 1.02, "highest_filled_orbital": {"eV": -0.17, "percent_on_the_guest": 10}, "lowest_empty_orbital": {"eV": 1.94, "percent_on_the_guest": 62}}, "+1": {"nearest_atoms_Å": {"N": [1.85, 1.85, 1.86, 1.88]}, "guest_off_its_site_Å": 0.04, "largest_move_of_a_host_atom_Å": 0.26, "the_cell's_moment_μB": 2, "moment_on_the_guest_μB": 1.89, "highest_filled_orbital": {"eV": 0.0, "percent_on_the_guest": 28}, "lowest_empty_orbital": {"eV": 3.78, "percent_on_the_guest": 53}}, "0": {"nearest_atoms_Å": {"N": [1.94, 1.94, 1.97, 1.98]}, "guest_off_its_site_Å": 0.05, "largest_move_of_a_host_atom_Å": 0.19, "the_cell's_moment_μB": 3, "moment_on_the_guest_μB": 2.66, "highest_filled_orbital": {"eV": 1.76, "percent_on_the_guest": 49}, "lowest_empty_orbital": {"eV": 4.27, "percent_on_the_guest": 58}}, "-1": {"nearest_atoms_Å": {"N": [2.03, 2.04, 2.04, 2.1]}, "guest_off_its_site_Å": 0.05, "largest_move_of_a_host_atom_Å": 0.07, "the_cell's_moment_μB": 4, "moment_on_the_guest_μB": 3.38, "highest_filled_orbital": {"eV": 2.6, "percent_on_the_guest": 57}, "lowest_empty_orbital": {"eV": 5.08, "percent_on_the_guest": 62}}}}, "DD-RSH-CAM": {"moments_and_shares": "Hirshfeld's and Voronoi's, in our DFT code", "nearest_atoms_of_the_replaced_atom_Å": {"N": [2.08, 2.08, 2.08, 2.11]}, "by_charge": {"+1": {"nearest_atoms_Å": {"N": [1.85, 1.85, 1.85, 1.88]}, "guest_off_its_site_Å": 0.03, "largest_move_of_a_host_atom_Å": 0.26, "the_cell's_moment_μB": 2, "moment_on_the_guest_μB": 1.99, "highest_filled_orbital": {"eV": -0.18, "percent_on_the_guest": 1}, "lowest_empty_orbital": {"eV": 4.79, "percent_on_the_guest": 51}}, "0": {"nearest_atoms_Å": {"N": [1.94, 1.94, 1.97, 1.99]}, "guest_off_its_site_Å": 0.05, "largest_move_of_a_host_atom_Å": 0.18, "the_cell's_moment_μB": 3, "moment_on_the_guest_μB": 2.73, "highest_filled_orbital": {"eV": 0.96, "percent_on_the_guest": 33}, "lowest_empty_orbital": {"eV": 5.47, "percent_on_the_guest": 56}}, "-1": {"nearest_atoms_Å": {"N": [2.04, 2.06, 2.07, 2.1]}, "guest_off_its_site_Å": 0.04, "largest_move_of_a_host_atom_Å": 0.05, "the_cell's_moment_μB": 4, "moment_on_the_guest_μB": 3.5, "highest_filled_orbital": {"eV": 2.07, "percent_on_the_guest": 50}, "lowest_empty_orbital": {"eV": 6.4, "percent_on_the_guest": 2}}}}}, "structure": {"host": {"relaxed_in": "r²SCAN", "relaxed_by": "our DFT code", "cell": {"a": 10.17, "b": 6.315, "c": 7.464, "beta": 132.77}, "sites": [["In", "2a", 0, 0, 0], ["Al", "2a", 0.0872, 0, 0.6678], ["Al", "2a", 0.5008, 0, 0.0076], ["Al", "2a", 0.5767, 0, 0.6676], ["Al", "4b", 0.2497, 0.2528, 0.5039], ["Al", "4b", 0.3373, 0.2498, 0.1753], ["N", "2a", 0.2086, 0, 0.0022], ["N", "2a", 0.277, 0, 0.6695], ["N", "2a", 0.6919, 0, 0.0059], ["N", "2a", 0.7506, 0, 0.6437], ["N", "4b", 0.0273, 0.2674, 0.1858], ["N", "4b", 0.439, 0.2528, 0.5054]], "starting_structure": "an ordered model of a disordered alloy, made by putting other elements into a structure from the Materials Project or the Crystallography Open Database and relaxing it with the learned potential PET-OMat"}, "defect_in_r²SCAN": {"supercell_vectors_Å": [[-5.07, 6.315, 5.478], [5.07, 6.315, -5.478], [-5.1, 6.315, -5.481]], "the_16_nearest_atoms_from_the_guest_by_charge_Å": {"+3": [["N", -0.56, 1.44, 0.85], ["N", -0.56, -1.45, 0.84], ["N", 1.77, -0.01, -0.01], ["N", -0.61, -0.01, -1.66], ["Al", 2.5, 1.63, 0.97], ["Al", 2.5, -1.65, 0.97], ["Al", 0.02, 1.61, -2.72], ["Al", -2.61, 1.54, 0.91], ["Al", -2.61, -1.55, 0.91], ["Al", 0.02, -1.63, -2.72], ["Al", 0.01, 3.18, -0.04], ["Al", 2.54, -0.01, -1.91], ["Al", 0.02, 1.54, 2.78], ["Al", 0.02, -1.56, 2.78], ["Al", 0.01, -3.2, -0.04], ["N", -3.21, -0.01, 0.01]], "+2": [["N", -0.55, -1.5, 0.86], ["N", -0.55, 1.5, 0.85], ["N", -0.64, 0.0, -1.71], ["N", 1.83, 0.0, 0.0], ["Al", 2.5, 1.61, 0.96], ["Al", -2.56, -1.55, 0.92], ["Al", 2.51, -1.61, 0.96], ["Al", -2.57, 1.55, 0.92], ["Al", 0.02, -1.59, -2.71], ["Al", 0.02, 1.6, -2.71], ["Al", 2.54, 0.0, -1.87], ["Al", 0.02, 1.56, 2.76], ["Al", 0.02, -3.17, -0.03], ["Al", 0.02, 3.17, -0.03], ["Al", 0.02, -1.56, 2.77], ["N", -3.19, 0.0, 0.01]], "+1": [["N", -0.57, 1.53, 0.91], ["N", -0.57, -1.53, 0.91], ["N", -0.63, 0.0, -1.77], ["N", 1.9, 0.0, 0.0], ["Al", -2.53, -1.55, 0.92], ["Al", -2.53, 1.55, 0.93], ["Al", 2.51, 1.59, 0.95], ["Al", 2.51, -1.59, 0.95], ["Al", 0.01, 1.58, -2.7], ["Al", 0.01, -1.58, -2.7], ["Al", 2.54, 0.0, -1.84], ["Al", 0.01, 3.15, -0.01], ["Al", 0.01, -3.15, -0.01], ["Al", -2.6, 0.0, -1.8], ["Al", 0.02, 1.56, 2.75], ["Al", 0.02, -1.56, 2.75]], "0": [["N", -0.56, 1.58, 1.0], ["N", -0.56, -1.58, 1.0], ["N", -0.63, 0.0, -1.87], ["N", 1.98, 0.0, 0.04], ["Al", -2.47, 1.56, 0.97], ["Al", -2.47, -1.56, 0.97], ["Al", 0.03, 1.56, -2.69], ["Al", 0.03, -1.56, -2.69], ["Al", -2.55, 0.0, -1.8], ["N", -3.12, 0.0, 0.04], ["Al", 2.56, 0.0, -1.79], ["Al", 0.03, 3.14, 0.05], ["Al", 0.02, -3.14, 0.05], ["Al", 2.54, 1.57, 0.98], ["Al", 2.54, -1.57, 0.98], ["Al", 0.04, 1.57, 2.78]], "-1": [["N", 2.02, -0.07, 0.07], ["N", -0.74, -0.11, -1.88], ["N", -0.67, 1.57, 1.1], ["N", -0.67, -1.71, 1.05], ["Al", -0.05, 1.46, -2.61], ["Al", -0.05, 3.03, 0.1], ["Al", 2.51, -0.08, -1.74], ["Al", 2.48, 1.48, 1.01], ["Al", -0.05, -1.65, -2.63], ["Al", -2.54, 1.48, 1.02], ["Al", 2.47, -1.64, 1.01], ["Al", -2.62, -0.09, -1.75], ["Al", -2.53, -1.64, 1.01], ["Al", -0.06, -3.19, 0.1], ["Al", -0.04, 1.5, 2.82], ["N", -3.2, -0.08, 0.09]]}}}, "notes": {"on all the methods": ["Charges from +3 to −3 were calculated, in a supercell of 64 atoms whose images lie 9.8 Å apart. There, at one mean-value k-point, away from Γ, VASP relaxed 72 defect structures with PBEsol, and then, with r²SCAN, the best at each charge that the defect held. A relaxation stops, often at its first step in the second functional, once it is predicted to gain under 4 meV more in the first or 8 meV in the second (16 after its first step), and that gain is counted. One that runs out of steps may have up to 50 meV left. The size correction (after Kumagai and Oba) uses a static permittivity of 8.3 to 9.5 by axis. Of the structures in PBEsol, 24 began from random distortions, at charges of +3, +2, +1, 0, −1 and −2. Where PBEsol left other forms near the best there, the lowest few were relaxed in r²SCAN too. Last, two in PBEsol began from the best structure of a nearby charge. That stage found no clearly lower state that is counted.", "Only the nearest neighbours are listed, so longer bonds may be left out.", "Every value leaves out spin–orbit coupling, which in r²SCAN hardly changes the host's gap.", "The host was relaxed with its symmetry kept. On a coarser k-mesh that both codes took, VASP's gap with the supercell's PAW files differs from our DFT code's in HSE06 by −0.011 eV (−0.2%), and in DD-RSH-CAM by −0.041 eV (−0.8%). The conduction-band bottom is set by our DFT code's gap, so depths below it from VASP's cells would change by as much against VASP's own.", "DD-RSH-CAM's share of exact exchange comes from the electronic permittivity in r²SCAN, and wasn't made self-consistent. Fitted to the screening in the random-phase approximation on r²SCAN's bands, its inverse range is 1.43 Å⁻¹.", "The search can still miss a lower structure. In 91 settled defects of a random sample, twelve further random starting structures at each charge that they held lowered the least energy at some Fermi level by over 0.1 eV in 11, in r²SCAN's first supercell. The median of those falls was 0.4 eV (17% of the gap), and the largest 1.9 eV. Counting unstable charges too, 27 of 424 states fell by over 0.1 eV. This record's values include no such further random structures.", "To scale any error here, 0.1 eV is 2.2% of this crystal's gap in HSE06. The tests and other runs of ours that the methods' notes cite mostly used earlier builds of the programs."], "on r²SCAN": ["At a charge of −3, HSE06's search found another spin lower, by up to 1.05 eV. That may not have been run or counted in r²SCAN, so its energy there may be too high, and a level wrong or missing.", "Aligned by the mean electrostatic potential, HSE06's valence-band top lies 0.63 eV below r²SCAN's, and its conduction-band bottom 0.09 eV above r²SCAN's, whose gap is 3.81 eV with the supercell's settings. Unless it is said below, a deep level stays put while those edges move, so its depth changes by that edge's shift.", "With r²SCAN, VASP also relaxed the states that are stable or nearly so in a larger supercell, of 128 atoms whose images lie 12.0 Å apart, and corrected them likewise. That changed their energies by +0.06 eV at +3, +0.11 eV at +2, +0.05 eV at +1, +0.06 eV at 0 and 0.00 eV at −1. The results include those changes, while the structures and the relaxation that follows a capture are the first cell's. Any other charge takes the change of the nearest one that was repeated. Counting from the valence-band top, the first cell alone gave (+3/+2) at 0.11 eV; (+2/+1) at 0.64 eV; (+1/0) at 2.90 eV; (0/−1) at 3.92 eV.", "At a charge of +3, it has 4 N at 1.77 Å, where In had 4 N at 2.08 to 2.11 Å. At a charge of +2, with one unpaired electron and 85% of the atoms' spin on one Cr, it has 4 N at 1.82 Å, where In had 4 N at 2.08 to 2.11 Å. At a charge of +1, with two unpaired electrons and 93% of the atoms' spin on one Cr, it has 4 N at 1.87 to 1.90 Å, where In had 4 N at 2.08 to 2.11 Å. At a charge of 0, with three unpaired electrons and 96% of the atoms' spin on one Cr, it has 4 N at 1.95 to 1.98 Å, where In had 4 N at 2.08 to 2.11 Å. At a charge of −1, with four unpaired electrons and 95% of the atoms' spin on one Cr, it has 4 N at 2.02 to 2.11 Å, where In had 4 N at 2.08 to 2.11 Å.", "By these energies the crystal can't form from N₂ at 1000 K and 1 bar (−1.03 eV for N), so, of the growths that its competing phases allow, the one that needs the least of that gas is taken, whether or not it is the best. These energies put the crystal 45 meV per atom above its competing phases of other formulas, so it is taken as level with them, which narrows the chemical potentials' range or fixes them.", "At a charge of 0 the defect can capture a hole from the valence-band top, which frees 2.90 eV. The atoms then move, by 1.0 amu^½ Å in mass-weighted distance, and give 0.76 eV to phonons, so the emission peaks at 2.15 eV. Of that relaxation, 0.23 eV is the correction for the cell's size, mostly for the ions' polarisation beyond it. The motion and its forces are only those within the cell. By the forces that set off that motion, the phonons' mean energy is 82 meV, and so the Huang–Rhys factor is 9.3. That makes the band 0.59 eV wide at half its height in the cold, and 0.61 eV at 300 K. The two states' parabolas cross 1.5 eV up, which is the classical barrier to capture without light. Any error in HSE06's gap passes into these energies. Stiff modes rule the phonons' mean energy, so the Huang–Rhys factor is a lower bound. This isn't the light of a transition within Cr's own d or f shells, which wasn't calculated. In our tests of an earlier version of this method in GaN, emission peaks were 0.15 to 0.9 eV too low, or 4 to 26% of its gap.", "At a charge of +1 at least one starting structure didn't settle, or moved atoms too far out for this cell, and is left out. Where Cr has a partly filled d or f shell, its levels are less sure, since r²SCAN misplaces such a shell. That near the valence-band top, and at so high a charge, (+3/+2) may not lie in the gap at all, given the error of the correction for the cell's size.", "No formation energy is given at a charge of −3, where the spin that lay lowest in PBEsol had some of its charge in a band, so that the one that was kept may be an excited state.", "With the Fermi level less than 1.81 eV above the valence-band top its energy is below zero, so it would form until it had pushed the Fermi level back.", "The size correction reaches 1.9 eV in the first supercell, so the energy at a charge of +3 is less sure. The level (+3/+2) lies inside r²SCAN's own valence band, and would leave the gap if it moved with that edge to HSE06's. The level (+2/+1) lies inside r²SCAN's own valence band, and would leave the gap if it moved with that edge to HSE06's. HSE06 often makes so wide a gap too narrow, by a few tenths of an eV or, in the widest, by over 2 eV, so levels may lie further from one edge or both than is given, and one just inside the true gap may be missed. The edges' error also passes into the formation energies of charged states, and of those with a shallow or localised carrier.", "The chemical potentials rest on energies at 0 K in r²SCAN, by our DFT code, of the elements, the host and any competing phases, each relaxed within its symmetry and searched for lower magnetic states in small cells. Those phases were picked from lists of known and predicted crystals by earlier calculations and learned potentials' estimates, so one may have been missed. Unmeasured cells that seem to be only the host with a little of the guest weren't counted."], "on HSE06": ["Our DFT code then relaxed the perfect cell and eight of the defect's structures in HSE06, on the same lattice. The perfect cell's atoms moved by up to 0.01 Å, which gained 0.01 eV, and the defect's structures were given the same moves beforehand. The valence-band top and the gap of 4.54 eV are HSE06's by our DFT code for the crystal's own cell, whose atoms were relaxed likewise, but on a k-mesh and with its symmetry kept. That widened the gap by 0.01 eV.", "At each structure's end our DFT code searched for a lower electronic state, with the net spin free. The atoms were held in that search, so it can miss a state that is lower only once they have moved. At a charge of −3 the state that counts is that search's, with four unpaired electrons, and lies 1.05 eV below the state with two unpaired electrons from which the search began, which is part of its gain on relaxing.", "With r²SCAN, VASP also relaxed the states that are stable or nearly so in a larger supercell, of 128 atoms whose images lie 12.0 Å apart, and corrected them likewise. That changed their energies by +0.06 eV at +3, +0.11 eV at +2, +0.05 eV at +1, +0.06 eV at 0 and 0.00 eV at −1. HSE06 wasn't run in that cell, and its energies at those charges are given the same changes. Any other charge takes the change of the nearest one that was repeated.", "As the Fermi level rises through the gap, the defect's charge goes from +2 to +1, then 0, then −1. (+2/+1) lies 0.09 eV above the valence-band top and 4.45 eV below the conduction-band bottom. (+1/0) lies 2.52 eV above the valence-band top and 2.02 eV below the conduction-band bottom. (0/−1) lies 3.55 eV above the valence-band top and 0.99 eV below the conduction-band bottom.", "Counting from the valence-band top, the study from r²SCAN's energies, in HSE06's gap of 4.53 eV on r²SCAN's structure, has (+3/+2) at 0.16 eV; (+2/+1) at 0.59 eV; (+1/0) at 2.90 eV; (0/−1) at 3.86 eV.", "At a charge of +2, with one unpaired electron and 90% of the atoms' spin on one Cr, it has 4 N at 1.79 Å, where In had 4 N at 2.07 to 2.10 Å. At a charge of +1, with two unpaired electrons and 94% of the atoms' spin on one Cr, it has 4 N at 1.85 to 1.88 Å, where In had 4 N at 2.07 to 2.10 Å. At a charge of 0, with three unpaired electrons and 89% of the atoms' spin on one Cr, it has 4 N at 1.94 to 1.98 Å, where In had 4 N at 2.07 to 2.10 Å. At a charge of −1, with four unpaired electrons and 85% of the atoms' spin on one Cr, it has 4 N at 2.03 to 2.10 Å, where In had 4 N at 2.07 to 2.10 Å.", "The defect's own relaxation in HSE06 gained 0.03 eV at +3, 0.02 eV at +2, 0.01 eV at +1, 0.01 eV at 0, 0.02 eV at −1, 0.02 eV at −2 and 1.16 eV at −3.", "At a charge of 0 the defect can capture a hole from the valence-band top, which frees 2.52 eV. The atoms then move, by 1.0 amu^½ Å in mass-weighted distance, and give 0.81 eV to phonons, so the emission peaks at 1.71 eV. Of that relaxation, 0.23 eV is the correction for the cell's size, mostly for the ions' polarisation beyond it. The motion and its forces are only those within the cell. By the forces that set off that motion, the phonons' mean energy is 84 meV, and so the Huang–Rhys factor is 9.6. That makes the band 0.62 eV wide at half its height in the cold, and 0.64 eV at 300 K. The two states' parabolas cross 0.90 eV up, which is the classical barrier to capture without light. Any error in HSE06's gap passes into these energies. Stiff modes rule the phonons' mean energy, so the Huang–Rhys factor is a lower bound. This isn't the light of a transition within Cr's own d or f shells, which wasn't calculated. This hybrid's light, as it's calculated here, wasn't checked against measurement.", "At a charge of +1 at least one starting structure didn't settle, or moved atoms too far out for this cell, and is left out. Where Cr has a partly filled d or f shell, its levels are less sure, since its starting structures and spins come from semilocal functionals, and a hybrid too can misplace such a shell. That near the valence-band top, and at so high a charge, (+2/+1) may not lie in the gap at all, given the error of the correction for the cell's size.", "HSE06 often makes so wide a gap too narrow, by a few tenths of an eV or, in the widest, by over 2 eV, so levels may lie further from one edge or both than is given, and one just inside the true gap may be missed."], "on DD-RSH-CAM": ["Our DFT code then relaxed the perfect cell and eight of the defect's structures in DD-RSH-CAM, on the same lattice. The perfect cell's atoms moved by up to 0.01 Å, which gained 0.01 eV, and the defect's structures were given the same moves beforehand. The valence-band top and the gap of 5.22 eV are DD-RSH-CAM's by our DFT code for the crystal's own cell, whose atoms were relaxed likewise, but on a k-mesh and with its symmetry kept. That widened the gap by 0.01 eV. DD-RSH-CAM's share of exact exchange falls from 100% at short range to 22% at long range, which is the inverse of the crystal's electronic permittivity, and is half way between at 0.3 Å.", "At each structure's end our DFT code searched for a lower electronic state, with the net spin free. The atoms were held in that search, so it can miss a state that is lower only once they have moved. At a charge of −3 it found a state 0.53 eV lower, with a net moment of 4.0 μB, which isn't counted, since a carrier is in a band or a wide orbital there, which gains too much by exchange with itself in so small a cell.", "With r²SCAN, VASP also relaxed the states that are stable or nearly so in a larger supercell, of 128 atoms whose images lie 12.0 Å apart, and corrected them likewise. That changed their energies by +0.06 eV at +3, +0.11 eV at +2, +0.05 eV at +1, +0.06 eV at 0 and 0.00 eV at −1. DD-RSH-CAM wasn't run in that cell, and its energies at those charges are given the same changes. Any other charge takes the change of the nearest one that was repeated.", "As the Fermi level rises through the gap, the defect's charge goes from +1 to 0, then −1. (+1/0) lies 2.49 eV above the valence-band top and 2.72 eV below the conduction-band bottom. (0/−1) lies 3.94 eV above the valence-band top and 1.28 eV below the conduction-band bottom.", "Counting from the valence-band top, the study from r²SCAN's energies, in HSE06's gap of 4.5 eV, has (+3/+2) at 0.16 eV; (+2/+1) at 0.59 eV; (+1/0) at 2.90 eV; (0/−1) at 3.86 eV. That puts (+3/+2) 4.37 eV, (+2/+1) 3.94 eV, (+1/0) 1.63 eV and (0/−1) 0.67 eV below HSE06's conduction-band bottom.", "At a charge of +1, with two unpaired electrons and 93% of the atoms' spin on one Cr, it has 4 N at 1.85 to 1.88 Å, where In had 4 N at 2.07 to 2.11 Å. At a charge of 0, with three unpaired electrons and 91% of the atoms' spin on one Cr, it has 4 N at 1.94 to 1.99 Å, where In had 4 N at 2.07 to 2.11 Å. At a charge of −1, with four unpaired electrons and 88% of the atoms' spin on one Cr, it has 4 N at 2.04 to 2.10 Å, where In had 4 N at 2.07 to 2.11 Å.", "The defect's own relaxation in DD-RSH-CAM gained 0.10 eV at +3, 0.04 eV at +2, 0.01 eV at +1, 0.01 eV at 0, 0.05 eV at −1, 0.04 eV at −2 and 0.22 eV at −3.", "At a charge of +1 the defect can capture an electron from the conduction-band bottom, which frees 2.72 eV. The atoms then move, by 1.1 amu^½ Å in mass-weighted distance, and give 1.01 eV to phonons, so the emission peaks at 1.71 eV. Of that relaxation, 0.24 eV is the correction for the cell's size, mostly for the ions' polarisation beyond it. The motion and its forces are only those within the cell. By the forces that set off that motion, the phonons' mean energy is 95 meV, and so the Huang–Rhys factor is 11. That makes the band 0.73 eV wide at half its height in the cold, and 0.75 eV at 300 K. The two states' parabolas cross 0.73 eV up, which is the classical barrier to capture without light. Any error in DD-RSH-CAM's gap passes into these energies. Stiff modes rule the phonons' mean energy, so the Huang–Rhys factor is a lower bound. This isn't the light of a transition within Cr's own d or f shells, which wasn't calculated. This hybrid's light, as it's calculated here, wasn't checked against measurement.", "At a charge of +1 at least one starting structure didn't settle, or moved atoms too far out for this cell, and is left out. Where Cr has a partly filled d or f shell, its levels are less sure, since its starting structures and spins come from semilocal functionals, and a hybrid too can misplace such a shell."]}, "run_times": ["HSE06 single point, with a search for lower states, in our DFT code, 2 runs (64 atoms): 89 to 182 s each on 8 vCPUs (AMD EPYC).", "HSE06 relaxation, with a search for lower states, in our DFT code, 9 runs (64 atoms): 68 to 1,636 s each on 8 vCPUs (AMD EPYC, Intel Xeon).", "HSE06 band edges of the host in our DFT code (16 atoms): 20 s on 16 vCPUs (AMD EPYC).", "HSE06 relaxation of the host's own cell in our DFT code (16 atoms): 82 s on 8 vCPUs (Intel Xeon).", "HSE06 band edges of the host in our DFT code (16 atoms): 69 s on 8 vCPUs (Intel Xeon).", "DD-RSH-CAM single point, with a search for lower states, in our DFT code, 2 runs (64 atoms): 201 to 1,105 s each on 8 vCPUs (AMD EPYC, Intel Xeon).", "DD-RSH-CAM relaxation, with a search for lower states, in our DFT code, 9 runs (64 atoms): 85 to 3,849 s each on 8 vCPUs (AMD EPYC, Intel Xeon).", "DD-RSH-CAM band edges of the host in our DFT code (16 atoms): 29 s on 16 vCPUs (AMD EPYC).", "DD-RSH-CAM relaxation of the host's own cell in our DFT code (16 atoms): 123 s on 8 vCPUs (Intel Xeon).", "DD-RSH-CAM band edges of the host in our DFT code (16 atoms): 55 s on 8 vCPUs (Intel Xeon).", "HSE06 single point of a reference in our DFT code, 2 runs (1 to 2 atoms): 24 to 151 s each on 8 vCPUs (AMD EPYC, Intel Xeon).", "r²SCAN single point, with a search for lower states, in our DFT code, 6 runs (64 atoms): 17 to 146 s each on 8 vCPUs (AMD EPYC, Intel Xeon).", "r²SCAN single point of a reference in our DFT code, 2 runs (1 to 2 atoms): 5 to 21 s each on 8 vCPUs (AMD EPYC, Intel Xeon).", "G₀W₀ of the host in our DFT code (16 atoms): 14 s on 16 vCPUs (AMD EPYC).", "G₀W₀ of a doped supercell in our DFT code (64 atoms): 80 s on 16 vCPUs (Intel Xeon)."]}